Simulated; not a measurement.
{"formula": "YAl4", "space_group": "Imma", "property": "orbital make-up of the electronic states", "method": {"name": "r²SCAN, with Löwdin's projections of the states", "program": "our DFT code", "known_error": "In our tests on 61 crystals, our DFT code and VASP agreed within 0.05 eV on a centre and 1 point on a share nine times in ten, but another choice of orbitals often changes a share by 10 to 60% of itself, and typically moves a centre by 0.1 eV, or by 0.3 for an early metal's d and 0.7 for a metal's p."}, "notes": ["Our DFT code projects the states on free atoms' orbitals, made orthogonal by Löwdin's method, and our own script averages over energy, so counts and shares are approximate.", "A shell's centre is the mean energy of the middle 80% of its filled states, over all its element's atoms, and its marks are the means around their 10% and 90% points. Its count includes its share of the bonds, so a formally empty shell has one too.", "Energies are from the Fermi level, and states are counted down to −17 eV. A shell may have gaps between its marks, so its centre is a mean and needn't be a level. Weight in a distant band can pull a mark far out, and the centre too.", "Densities of states are of both spins, and are converged to about 5%, except beside narrow peaks and in dips. Those at the Fermi level are averaged over about 0.1 eV, so beside a steep edge they take in its tail.", "The rest of the states lies in shells that aren't named, such as most elements' outer s, or in no orbital, as between the atoms. Most metals' empty p shells aren't projected on, so their neighbours' counts and shares take in part of that weight.", "The d shell of Y is wide enough to take in part of the neighbours' states, so its weight in the filled states and at the Fermi level can be too high."], "structure": {"cell": {"a": 4.415, "b": 6.25, "c": 13.659}, "sites": [["Y", "4e", 0, 0.25, 0.3875], ["Al", "4a", 0, 0, 0], ["Al", "4e", 0, 0.25, 0.6135], ["Al", "8h", 0, 0.0368, 0.8018]], "relaxed_in": "r²SCAN", "starting_structure": "a calculated one from the Alexandria database"}, "values": {"filled_shells": {"Y 4d": {"electrons_per_atom": 2.5, "centre_eV": -2.45, "lower_mark_eV": -5.7, "upper_mark_eV": -0.6}, "Al 3p": {"electrons_per_atom": 2.1, "centre_eV": -3.62, "lower_mark_eV": -7.8, "upper_mark_eV": -1.0}}, "states_at_the_fermi_level_per_eV_per_atom": 0.26, "mean_states_per_eV_per_atom_in_ranges_from_the_fermi_level": {"−1.5 to 0 eV": 0.36, "−0.3 to 0 eV": 0.3, "0 to 0.3 eV": 0.25, "0 to 1.5 eV": 0.41}, "shares_at_the_fermi_level_percent": {"Al 3p": 55, "Y 4d": 26, "the rest": 19}, "states_at_the_fermi_level_per_eV_per_atom_of_its_element": {"Y 4d": 0.35, "Al 3p": 0.18}}, "ground_state": {"method": "r²SCAN", "program": "our DFT code", "energy_above_hull_meV_per_atom": 17, "magnetic_order": "none"}, "notes_on_the_results": {"notes": ["Within 1.5 eV of the Fermi level the density of states, per eV and atom and averaged over about 0.1 eV, is highest (0.59) at −1.35 eV. Within 1.5 eV of the Fermi level it is lowest (0.24) at +0.10 eV."]}, "run_times": {"this_property": ["Our DFT code, r²SCAN single point with density of states (10 atoms, 9×9×9 k-mesh, 16×16×16 k-mesh for the density of states): 26 s on 16 vCPUs (AMD EPYC)."]}}